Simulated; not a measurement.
{"formula": "Sc2AlB6", "space_group": "P6/mmm", "property": "electric field gradients and quadrupole couplings", "method": {"name": "r²SCAN", "program": "dft", "known_error": "In our tests on 74 crystals, 83 quadrupole couplings of various elements lay typically 10% from the measured ones, and within 25% four times in five, though small ones can be far off."}, "notes": ["The gradients are for atoms at rest. Vzz is the tensor's principal value of largest size. A coupling is the size of eQVzz/h, for the isotope's tabulated quadrupole moment Q (Stone, IAEA, INDC(NDS)-0833, 2021)."], "caution": "Some of these results are doubtful; see the notes after them.", "values": {"sites": {"Sc": {"Vzz_1e21_V_per_m2": 0.77, "asymmetry": 0.0, "isotope": "45Sc", "quadrupole_coupling_size_MHz": 4.09, "highest_NQR_line_MHz": 0.876}, "Al": {"Vzz_1e21_V_per_m2": 0.94, "asymmetry": 0.0, "Vzz_axis": "along c", "isotope": "27Al", "quadrupole_coupling_size_MHz": 3.32, "highest_NQR_line_MHz": 0.997}, "B": {"Vzz_1e21_V_per_m2": 0.87, "asymmetry": 0.57, "isotope": "11B", "quadrupole_coupling_size_MHz": 0.849, "highest_NQR_line_MHz": 0.447}}}, "structure": {"cell": {"a": 5.351, "c": 3.43}, "sites": [["Sc", "2c", "1/3", "2/3", 0], ["Al", "1a", 0, 0, 0], ["B", "6k", 0.3324, 0, 0.5]], "relaxed_in": "r²SCAN", "starting_structure": "a calculated one from the Alexandria database"}, "ground_state": {"method": "r²SCAN", "program": "dft", "energy_above_hull_meV_per_atom": 62, "magnetic_order": "none"}, "notes_on_the_results": {"notes": ["By Löwdin's projections, Al's p orbital along the axis of Vzz holds 0.43 electrons, and the two across it 0.54 each on average. These counts move charge from anions to cations, so they compare only between sites with like neighbours, and to about 0.03 electron. In our tests an imbalance of under 0.2 electron followed the gradient poorly.", "At Sc and B, a coarser mesh of k-points may change the gradient by up to a quarter, or by 0.04 × 10²¹ V/m² where it is small.", "The remaining notes are on the crystal's structure and ground state.", "The crystal lies 62 meV per atom above another structure of this formula, one from OQMD in space group Pbam."]}, "run_times": {"this_property": ["r²SCAN single point with electric field gradients (9 atoms, 5,400 k-points): 4 s on 16 vCPUs (AMD EPYC).", "r²SCAN single point with electric field gradients (9 atoms, 2,736 k-points): 16 s on 4 vCPUs (Intel Xeon).", "r²SCAN single point (9 atoms, 1,215 k-points): 9 s on 4 vCPUs (Intel Xeon).", "Together these used 2.7 vCPU-minutes."]}}